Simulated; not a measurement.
{"conductor": "Pt (fcc)", "space_group": "Fm-3m (225)", "shape": "a free-standing (111) film", "atoms_in_the_bare_cut's_repeat": "Pt5", "nominal_thickness_nm_at_PBEsol's_lattice": 1.13, "series": ["The (111) films of Pt (fcc)", "Conductors' bare films of about 1.15 nm in thickness"], "about": "The ballistic conductance counts the channels that are open along the current, with the atoms at rest. It's the most that this perfect periodic structure could pass, with ideal contacts, and isn't a resistivity: a real line conducts far less once it's longer than a mean free path, and roughness can scatter its surface's states most.", "method": "Plane-wave PAW DFT in VASP, in PBEsol, r²SCAN, RPBE and PBEsol+SOC, at 450 eV, with the datasets Pt, about 15 Å of vacuum and no dipole correction. The structure is PBEsol's, and in r²SCAN and RPBE it's scaled evenly to that method's own bulk volume, without being relaxed again. PBEsol+SOC adds spin–orbit coupling to PBEsol's converged potential, without further self-consistency. The self-consistent run, which gives the work function, has a Gaussian smearing of 0.06 eV, and k-points that span 60 Å or more. In its fixed potential we took the bands and their slopes at 792 k-points in PBEsol, on a mesh that is 2 times as fine near the Fermi level. Our own script then continued each level linearly across its cell of that mesh, found the chemical potential at 300 K, and averaged the number of open channels over the electrons' energies. The bulk's values are calculated likewise, along the same direction. The nominal thickness is that of a layer that holds the conductor's atoms at the bulk's mean volume for an atom. The excess energy is at 0 K, over as much of the bulk crystal as its atoms make. 1 fΩ m² is 10⁻¹⁵ Ω m², and one quantum is 77.5 µS.", "structure_found_by": "It's a flat cut through the crystal. It keeps PBEsol's bulk lattice along its plane, in the shortest repeat. PBEsol relaxed all its atoms, both as cut and from a shaken start with no symmetry. The shaken one ended no lower, to within 4 meV, so PBEsol then relaxed the other. Longer repeats and other packings weren't searched, so it needn't be the lowest form, and a real film might reconstruct or break up. PBEsol's relaxation has 0.1 eV of smearing, and k-points that span 40 Å or more. With those it also tried a start with parallel moments and one with mixed signs. No moment of 0.1 μB stayed that lowers the cell by 3 meV, so the final runs start with no spin.", "tests": "Our sums gave free electrons' exact conductance within 1% in one, two and three dimensions, but they can miscount at a node or a small gap, usually upwards, unless the mesh there is very fine. Several metals' bulk conductances are within about 1% of those that a second code, our DFT code, gave by another method, and CoSi's and CuAl2's within 3%. A finer mesh moved most tested bulks' by at most about 1%. In seven films, of Cu, Ru, Mo, NiAl, MoP, CoSi and NbAs, a cutoff of 600 eV, 5 Å more vacuum, denser k-points or a finer mesh for the bands moved r²SCAN's conductance by at most 1.1%, its excess energy by 0.4% and its work function by 0.03 eV (0.7%). ", "lab_check": "The conductance hasn't been checked against measurements. The work functions missed our check, on 24 clean faces of ten elements, in films of 1.5 nm or more, against Derry, Kern and Worth's recommended values (as arXiv:1902.07811 quotes them). On average r²SCAN's were 0.28 eV (5.9%) off, PBEsol's 0.20 eV (4.2%) and RPBE's 0.41 eV (8.7%), mostly too low, where our mark was 5%. Their changes between faces were 38 to 43% off, against a mark of 35%, though about 89% had the right sign.", "results": {"PBEsol": {"ballistic_conductance_along": {"[10-1]": {"in_quanta_of_2e2_over_h_per_nm_of_width": 28.4, "per_area_of_the_cross_section_per_fOhm_m2": 1.95, "the_bulk's_per_fOhm_m2": 2.14, "over_the_bulk's": 0.911, "quanta_with_the_chemical_potential_shifted_by_eV": {"-0.2": 27.4, "-0.1": 29.5, "+0.1": 22.9, "+0.2": 20.1}, "conductivity_over_the_bulk's_if_all_states_had_one_lifetime": 0.657}, "[1-21]": {"in_quanta_of_2e2_over_h_per_nm_of_width": 27.1, "per_area_of_the_cross_section_per_fOhm_m2": 1.86, "the_bulk's_per_fOhm_m2": 2.17, "over_the_bulk's": 0.859, "quanta_with_the_chemical_potential_shifted_by_eV": {"-0.2": 26.7, "-0.1": 28.4, "+0.1": 21.7, "+0.2": 18.8}, "conductivity_over_the_bulk's_if_all_states_had_one_lifetime": 0.657}}, "density_of_states_at_the_chemical_potential_per_eV_and_atom_of_the_conductor": 2.64, "the_bulk's_density_of_states": 2.0, "work_function_eV": 5.81, "excess_energy_eV_per_atom": 0.309, "excess_energy_per_nominal_surface_J_m2": 1.86}, "r²SCAN": {"lengths_scaled_by": 1.0068, "ballistic_conductance_along": {"[10-1]": {"in_quanta_of_2e2_over_h_per_nm_of_width": 27.2, "per_area_of_the_cross_section_per_fOhm_m2": 1.85, "the_bulk's_per_fOhm_m2": 2.03, "over_the_bulk's": 0.909, "quanta_with_the_chemical_potential_shifted_by_eV": {"-0.2": 26.5, "-0.1": 28.3, "+0.1": 22.4, "+0.2": 19.8}, "conductivity_over_the_bulk's_if_all_states_had_one_lifetime": 0.664}, "[1-21]": {"in_quanta_of_2e2_over_h_per_nm_of_width": 26.0, "per_area_of_the_cross_section_per_fOhm_m2": 1.77, "the_bulk's_per_fOhm_m2": 2.06, "over_the_bulk's": 0.858, "quanta_with_the_chemical_potential_shifted_by_eV": {"-0.2": 25.6, "-0.1": 27.3, "+0.1": 21.2, "+0.2": 18.5}, "conductivity_over_the_bulk's_if_all_states_had_one_lifetime": 0.664}}, "density_of_states_at_the_chemical_potential_per_eV_and_atom_of_the_conductor": 2.51, "the_bulk's_density_of_states": 1.97, "work_function_eV": 5.73, "excess_energy_eV_per_atom": 0.286, "excess_energy_per_nominal_surface_J_m2": 1.7}, "RPBE": {"lengths_scaled_by": 1.0189, "ballistic_conductance_along": {"[10-1]": {"in_quanta_of_2e2_over_h_per_nm_of_width": 27.3, "per_area_of_the_cross_section_per_fOhm_m2": 1.83, "the_bulk's_per_fOhm_m2": 2.01, "over_the_bulk's": 0.912, "quanta_with_the_chemical_potential_shifted_by_eV": {"-0.2": 26.2, "-0.1": 28.4, "+0.1": 21.6, "+0.2": 19.5}, "conductivity_over_the_bulk's_if_all_states_had_one_lifetime": 0.665}, "[1-21]": {"in_quanta_of_2e2_over_h_per_nm_of_width": 26.1, "per_area_of_the_cross_section_per_fOhm_m2": 1.76, "the_bulk's_per_fOhm_m2": 2.04, "over_the_bulk's": 0.861, "quanta_with_the_chemical_potential_shifted_by_eV": {"-0.2": 25.4, "-0.1": 27.4, "+0.1": 20.4, "+0.2": 18.2}, "conductivity_over_the_bulk's_if_all_states_had_one_lifetime": 0.665}}, "density_of_states_at_the_chemical_potential_per_eV_and_atom_of_the_conductor": 2.86, "the_bulk's_density_of_states": 2.21, "work_function_eV": 5.52, "excess_energy_eV_per_atom": 0.223, "excess_energy_per_nominal_surface_J_m2": 1.3}, "PBEsol+SOC": {"ballistic_conductance_along": {"[10-1]": {"in_quanta_of_2e2_over_h_per_nm_of_width": 22.9, "per_area_of_the_cross_section_per_fOhm_m2": 1.57, "the_bulk's_per_fOhm_m2": 1.76, "over_the_bulk's": 0.889, "quanta_with_the_chemical_potential_shifted_by_eV": {"-0.2": 23.5, "-0.1": 25.4, "+0.1": 20.3, "+0.2": 18.5}, "conductivity_over_the_bulk's_if_all_states_had_one_lifetime": 0.726}, "[1-21]": {"in_quanta_of_2e2_over_h_per_nm_of_width": 22.0, "per_area_of_the_cross_section_per_fOhm_m2": 1.51, "the_bulk's_per_fOhm_m2": 1.77, "over_the_bulk's": 0.851, "quanta_with_the_chemical_potential_shifted_by_eV": {"-0.2": 22.8, "-0.1": 24.7, "+0.1": 19.3, "+0.2": 17.7}, "conductivity_over_the_bulk's_if_all_states_had_one_lifetime": 0.726}}, "density_of_states_at_the_chemical_potential_per_eV_and_atom_of_the_conductor": 1.96, "the_bulk's_density_of_states": 1.74}}, "agreement_on_the_conductance_per_area": {"[10-1]": {"range_across_methods_as_percent_of_their_mean": 21, "it_is": "below the bulk's in every method"}, "[1-21]": {"range_across_methods_as_percent_of_their_mean": 20, "it_is": "below the bulk's in every method"}}, "inside_the_film": {"about": "In PBEsol. The shares of the conductance along [10-1] weigh each state by its projections on the atoms' spheres, which favour d orbitals.", "layers": 5, "spacings_of_the_top_layers_in_the_bulk_and_here_A": [[2.262, 2.274], [2.262, 2.237], [2.262, 2.237]], "percent_of_the_conductance_by_layer_from_the_top": [["Pt", 19.1], ["Pt", 20.8], ["Pt", 20.2], ["Pt", 20.8], ["Pt", 19.1]]}, "structure_in_PBEsol": {"repeat_A": [[2.7698, 0.0, 0.0], [1.3849, 2.3988, 0.0]], "currents'_directions": {"[10-1]": [1.0, 0.0, 0.0], "[1-21]": [0.0, -1.0, 0.0]}, "atoms_A": [["Pt", 1.385, 0.8, 7.489], ["Pt", 0.0, 0.0, 9.763], ["Pt", 2.77, 1.599, 12.0], ["Pt", 1.385, 0.8, 14.237], ["Pt", 0.0, 0.0, 16.511]]}, "run_times": ["PBEsol relaxation of a bulk crystal, in VASP, 2 runs (1 atoms): 8 to 11 s each on 16 vCPUs (AMD EPYC).", "PBEsol bands of a bulk crystal, in VASP (1 atoms): 111 s on 16 vCPUs (AMD EPYC).", "r²SCAN relaxation of a bulk crystal, in VASP, 2 runs (1 atoms): 14 to 28 s each on 16 vCPUs (AMD EPYC).", "r²SCAN bands of a bulk crystal, in VASP (1 atoms): 319 s on 16 vCPUs (AMD EPYC).", "RPBE relaxation of a bulk crystal, in VASP, 2 runs (1 atoms): 6 to 22 s each on 16 vCPUs (AMD EPYC).", "RPBE bands of a bulk crystal, in VASP (1 atoms): 39 s on 16 vCPUs (AMD EPYC).", "PBEsol bands with spin–orbit coupling of a bulk crystal, in VASP (1 atoms): 564 s on 16 vCPUs (AMD EPYC).", "PBEsol relaxation of a film, in VASP, 3 runs (5 atoms): 29 to 111 s each on 16 vCPUs (Intel Xeon).", "PBEsol single point of a film, in VASP, 2 runs (5 atoms): 55 to 65 s each on 16 vCPUs (AMD EPYC, Intel Xeon).", "PBEsol bands of a film, in VASP (5 atoms): 422 s on 16 vCPUs (AMD EPYC).", "PBEsol single point of a bulk crystal, in VASP (1 atoms): 41 s on 16 vCPUs (AMD EPYC).", "r²SCAN bands of a film, in VASP (5 atoms): 993 s on 16 vCPUs (AMD EPYC).", "r²SCAN single point of a bulk crystal, in VASP (1 atoms): 48 s on 16 vCPUs (AMD EPYC).", "RPBE bands of a film, in VASP (5 atoms): 416 s on 16 vCPUs (AMD EPYC).", "RPBE single point of a bulk crystal, in VASP (1 atoms): 27 s on 16 vCPUs (Intel Xeon).", "PBEsol bands with spin–orbit coupling of a film, in VASP (5 atoms): 1,266 s on 16 vCPUs (AMD EPYC)."]}